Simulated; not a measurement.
{"formula": "SrSc2Pt2", "space_group": "I4/mmm", "property": "optical response and colour of a metal", "method": {"name": "r²SCAN", "program": "dft", "known_error": "In our tests on 21 metals, its reflectance near 633 nm missed the measured one by 4 percentage points in the median, but by 19 to 28 in copper, TiN and AuAl₂, and in an earlier test by 38 in VN."}, "notes": ["The spectrum is that of independent particles, without local fields or spin–orbit coupling. The free electrons' damping isn't calculated, but taken as 0.1 eV. The transitions between bands are smeared by 0.1 eV, and their lifetimes, which would smooth peaks and dips, are left out.", "A reflectance is a flat surface's at normal incidence, and the colour is that of its mirror reflection in daylight. They and ε are means over polarisations. The film is free-standing and has that mean ε, and the sunlight is AM1.5G. The sphere is far smaller than the wavelength, and a value for a range is a mean over photon energy.", "The lowest plasmon is taken as the first energy at which ε₁ rises through zero with an ε₂ under 2, or under 5 if that zero is sharp. The strongest peak of energy loss can lie far higher. Over 8 eV ε₁ often grazes zero, so the plasmon can be many eV wide, and another zero could have counted. Its energy hasn't been tested against measurement."], "values": {"unscreened_plasma_energy_of_free_electrons_eV": 3.06, "polarisation_of_plasmon_and_onset": "none, as they are those of the mean ε", "lowest_plasmon_eV": 10.94, "interband_onset_eV": null, "reflectance_percent": {"450 nm": 35, "550 nm": 51, "633 nm": 55, "650 nm": 54}, "permittivity_at_633_nm": {"ε1": -3.4, "ε2": 16}, "interband_ε2": {"0.5 eV": 49, "0.75 eV": 33, "1 eV": 21, "1.25 eV": 16, "1.5 eV": 17, "2 eV": 15, "3 eV": 6.9, "5 eV": 8.3}, "plasmonic_quality_−ε1/ε2_at_633_nm": 0.21, "colour_CIELAB": {"L*": 76, "a*": 2, "b*": 18, "C*": 18}, "sunlight_absorbed_by_an_opaque_piece_percent": 49, "daylight_through_a_10_nm_film_percent": 40, "width_of_hyperbolic_range_eV": 0.0, "absorption_of_a_small_sphere_in_water_um2_per_um3": {"400 to 700 nm": 23, "700 to 1350 nm": 7.4}, "mean_interband_ε2_from_800_to_2500_nm": 25}, "structure": {"cell": {"a": 4.475, "c": 11.643}, "sites": [["Sr", "2a", 0, 0, 0], ["Sc", "4d", 0, 0.5, 0.25], ["Pt", "4e", 0, 0, 0.3825]], "relaxed_in": "r²SCAN", "starting_structure": "a calculated one from the Open Quantum Materials Database"}, "ground_state": {"method": "r²SCAN", "program": "dft", "energy_above_hull_meV_per_atom": 0, "magnetic_order": "none"}, "notes_on_the_results": {"notes": ["The mean ε₁ first rises through zero at 1.29 eV, but with an ε₂ of 16 that is too damped to count as a plasmon. The lowest zero that is sharp, or has little loss, is the plasmon at 10.94 eV.", "Up to 8 eV, the mean ε₂ of the transitions between bands has a local peak of 13 at 4.2 eV. It is already over 1 at 0.3 eV, the lowest energy that is looked at, so no onset is given. A clear window, in which it stays under 1 just above the plasmon, is looked for only where the plasmon lies under 5 eV.", "Between 0.5 and 5 eV, a small sphere of it in water absorbs with its most prominent peak at 2.40 eV, where its cross-section for each volume is 37 μm² per μm³ and ε is −2.2 + 4.8i for the polarisation that absorbs most. By 5 eV that cross-section has risen further, to 57. The sphere's plasmon needs ε₁ near −3.5 and a small ε₂.", "From 2.65 eV to 4.23 eV, ε₁ is negative for one polarisation and positive for another, and that is the widest of several such stretches. But to count as hyperbolic it has to be larger in size than ε₂ in both, and no such range is 0.05 eV wide. Within that stretch it comes nearest at 3.56 eV, where ε is 6.4 + 5.6i across c and −3.9 + 8.2i along c."]}, "run_times": {"this_property": ["r²SCAN single point with independent-particle optics (5 atoms, 512 k-points, 59 empty bands): 4.5 min on 4 vCPUs (AMD EPYC)."]}}